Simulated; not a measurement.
{"formula": "C10H18Cl4CuN4", "space_group": "P-1", "property": "effective masses", "method": {"name": "r²SCAN+rVV10 without spin–orbit coupling or phonons, as the bare bands' conductivity masses, averaged over each edge's carriers at 300 K", "program": "The DFT code and BoltzTraP2 26.3.1"}, "notes": ["A carrier's mass is the harmonic mean over directions.", "The distance to the next band is the least at one k-point, among the states within 0.1 eV of the edge.", "A density-of-states mass is that of one band with both spins which would hold as many carriers.", "The moments are held in their order, which a real crystal may have lost at 300 K. Another order, even of nearly the same energy, can halve or double a heavy mass.", "Values are capped at 50 mₑ. A heavier mass is only rough, and the interpolation's noise can make it far too light.", "Coordinates of k are in the reciprocal axes of the conventional cell.", "The remaining notes are on the crystal's structure and ground state.", "r²SCAN binds monovalent Cu in halides too weakly against divalent Cu and the metal, by 0.3 to 0.5 eV for each Cu atom in our tests against measurement. So it makes the real CuCl, CuBr and CuI unstable, and halides with less Cu too stable.", "Without a U, the gap in r²SCAN+rVV10 of a compound with moments on an open d shell can be several times too narrow.", "r²SCAN+rVV10 can choose the wrong magnetic order, or give one to a crystal that really has none."], "caution": "Some of these results are doubtful; see the notes after them.", "structure": {"cell": {"a": 7.776, "b": 8.969, "c": 11.922, "alpha": 81.18, "beta": 85.05, "gamma": 72.75}, "sites": [["N", "2i", 0.0408, 0.3737, 0.4014], ["N", "2i", 0.1316, 0.7001, 0.4656], ["N", "2i", 0.2237, 0.9353, 0.0347], ["N", "2i", 0.2972, 0.1241, 0.9286], ["H", "2i", -0.0214, 0.2818, 0.051], ["H", "2i", 0.0404, 0.9632, 0.8075], ["H", "2i", 0.0713, 0.7909, 0.747], ["H", "2i", 0.1568, 0.3775, 0.3538], ["H", "2i", 0.1393, 0.0599, 0.2633], ["H", "2i", 0.1368, 0.9655, 0.5675], ["H", "2i", 0.1632, 0.4849, 0.7129], ["H", "2i", 0.1725, 0.1938, 0.6554], ["H", "2i", 0.1793, 0.7467, 0.3899], ["H", "2i", 0.1728, 0.2784, 0.1161], ["H", "2i", 0.1715, 0.8712, 0.0999], ["H", "2i", 0.2842, 0.005, 0.4524], ["H", "2i", 0.3136, 0.2347, 0.5389], ["H", "2i", 0.3105, 0.2344, 0.9011], ["H", "2i", 0.3641, 0.9427, 0.5915], ["H", "2i", 0.386, 0.5822, 0.541], ["H", "2i", 0.3656, 0.7457, 0.94], ["H", "2i", 0.4617, 0.991, 0.803], ["Cu", "2i", 0.411, 0.5613, 0.2064], ["C", "2i", 0.0409, 0.2863, 0.5029], ["C", "2i", 0.0274, 0.1218, 0.2084], ["C", "2i", 0.093, 0.203, 0.0984], ["C", "2i", 0.133, 0.5573, 0.6323], ["C", "2i", 0.2009, 0.1863, 0.5647], ["C", "2i", 0.2029, 0.0903, 0.0232], ["C", "2i", 0.2422, 0.6043, 0.548], ["C", "2i", 0.2492, 0.0146, 0.5423], ["C", "2i", 0.3322, 0.8696, 0.9469], ["C", "2i", 0.3786, 0.9895, 0.8797], ["Cl", "2i", 0.1102, 0.6566, 0.1899], ["Cl", "2i", 0.3333, 0.4756, 0.8991], ["Cl", "2i", 0.4223, 0.3111, 0.277], ["Cl", "2i", 0.4412, 0.7591, 0.2932]], "relaxed_in": "r²SCAN+rVV10", "starting_structure": "a measured one from the Crystallography Open Database"}, "values": {"electron_mass_mₑ": "over 50", "electron_masses_by_direction_mₑ": {"at 12° from b": 39, "at 14° from the normal to the bc plane": "over 50", "at 4° from the normal to the ab plane": "over 50"}, "electron_density_of_states_mass_mₑ": 8.7, "effective_density_of_conduction_states_at_300_K_per_cm3": 6.4e+20, "conduction_bottom_at": "zone-boundary point k = (0, 0, 0.5)", "distance_to_the_next_conduction_band_of_its_spin_eV": 0.02, "distance_to_the_conduction_bottom_of_the_other_spin_eV": 3.38, "hole_mass_mₑ": "over 50", "hole_masses_by_direction_mₑ": {"at 10° from the normal to the ac plane": 47, "at 6° from a": "over 50", "normal to the ab plane": "over 50"}, "hole_density_of_states_mass_mₑ": 16, "effective_density_of_valence_states_at_300_K_per_cm3": 1.6e+21, "valence_top_at": "Γ", "distance_to_the_next_valence_band_of_its_spin_eV": 0.0, "distance_to_the_valence_top_of_the_other_spin_eV": 0.04}, "ground_state": {"method": "r²SCAN+rVV10", "program": "dft", "energy_above_hull_meV_per_atom": 182, "magnetic_order": "ferromagnetic", "kind_of_order_is_decided_in_this_method": false}, "notes_on_the_results": {"notes": ["Electrons, whose edge lies at the zone-boundary point k = (0, 0, 0.5): 38.8 mₑ at 12° from b, 88 at 14° from the normal to the bc plane and 120 at 4° from the normal to the ab plane, with a harmonic mean of 66. Their density-of-states mass, that of one band with both spins which would hold as many carriers as all their valleys do, is 8.70 mₑ. At the edge's own wavevector, the next band of its spin lies 0.05 eV higher. Among the states within 0.1 eV of the edge, that vertical distance falls to about 0.02 eV. The other spin's edge lies about 3.38 eV higher.", "The valence band comes within 0.02 eV of its top at the zone-boundary point k = (0, 0, 0.5) too.", "Holes, whose edge lies at Γ: 47.1 mₑ at 10° from the normal to the ac plane, 73 at 6° from a and 530 normal to the ab plane, with a harmonic mean of 81. Their band comes within 0.02 eV of that edge at the zone-boundary point k = (0, 0, 0.5), where the gap counts as direct. Their density-of-states mass, that of one band with both spins which would hold as many carriers as all their valleys do, is 15.9 mₑ. Two bands of one spin meet at the edge, to within 5 meV. The other spin's edge lies about 0.04 eV lower.", "The gap of these bands, 1.23 eV, is well under HSE06's, 2.70, but HSE06 can overstate the gaps of such compounds, so either may be the nearer.", "The remaining notes are on the crystal's structure and ground state.", "The magnetic order is undecided, since the lowest states are too close to rank with confidence."], "on_the_method": {"known_error": "We have no test on magnets or on crystals of molecules or on bands as narrow as its electrons' and holes', whose masses depend strongly on the functional, and whose real carriers often hop as small polarons."}}, "run_times": {"this_property": ["r²SCAN+rVV10 single point with band energies, 5 runs (74 atoms, 60 k-points, spin-polarised): from 52 s (bands at 1 k-point) to 2.8 min (bands at 320 k-points) on 16 vCPUs (AMD EPYC), summing to 9.3 min.", "BoltzTraP2, band interpolation and Boltzmann transport (74 atoms, 18 bands, 166 irreducible k-points): 4 s on 4 vCPUs (AMD EPYC).", "Together these used 2.5 vCPU-hours."]}}